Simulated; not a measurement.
{"material": "WTeSe on Mo₀.₅W₀.₅Te₂", "family": "stacked monolayers of transition-metal dichalcogenides", "design": {"first": "Mo0.5W0.5Te2", "second": "WTeSe"}, "what": "The band offsets of one monolayer on another. The barrier for an electron is the second sheet's conduction edge less the first's, and for a hole the first's valence edge less the second's. Where a sheet's two faces are of different elements, the one named last faces the other sheet. A polar sheet's free structure may be given either way up. No sheet's stability was tested. Structures are Cartesian, in Å.", "method": "Each free sheet is relaxed in r²SCAN+rVV10 within its structure type, after a rough relaxation in PBEsol. Its band edges against the vacuum are HSE06's, with r²SCAN's shift by spin–orbit coupling. A slightly strained common cell, relaxed in r²SCAN+rVV10, adds the dipole that joining makes. It stands for a twisted or incommensurate stack, on which the spacing and binding depend. The sheets' mixing of states and screening of each other are left out, as are excitons, and an alloy is one ordered cell. All is in VASP, without spin polarisation.", "check_against_measurements": {"summary": "Five measured barriers for electrons, all between dichalcogenides of Mo, W or Pt, were missed by 0.07 eV on average, and the difference between two that share a sheet by 0.13 eV, against 0.29 for predicting no change. Three are differences of excitons' energies that neglect their binding, so are probably too small (Baranowski 2017, Catanzaro 2023, Zhao 2024), one is converted from a valence offset (Li 2021, with Goryca 2019's gaps), and the only one from tunnelling spectra was missed by 0.26 eV (Zhang 2025). No polar sheet, no sheet of Zr, Hf or Pd, and no gap or binding energy was checked.", "properties": {"barrier for electrons": {"bar": "missed, with only five measured junctions and four independent changes, where it asks for six of each (their error in a change was 0.13 eV, against 0.29 for predicting none)", "least_change_taken_as_resolved": "0.3 eV"}}, "failed": {"barrier for holes": "an error in a change of 1.12 eV, against a bar of 0.35 and 1.07 for predicting no change, mostly through three doubtful measurements among nine"}}, "warnings": ["The telluride alloy is in its prismatic form. Grown crystals with over about 8% of W are distorted semimetals instead (Rhodes et al., arXiv:1610.02480)."], "caution": "Some of these results are doubtful; see the notes after them.", "first": {"name": "Mo0.5W0.5Te2", "formula": "MoWTe4", "structure_type": "trigonal prisms, with the metals ordered in a 2×2 cell", "edges_against_the_facing_vacuum_eV": {"r2SCAN": {"valence": -4.936, "conduction": -3.776}, "HSE06": {"valence": -5.115, "conduction": -3.632}, "HSE06_with_spin_orbit_shift": {"valence": -4.917, "conduction": -3.631}}, "edges_in_this_cell's_zone": ["K", "K"], "gap_eV": 1.286, "least_direct_gap_eV": 1.286, "vacuum_rise_from_far_to_facing_side_eV": 0.0, "before_relaxing": {"symbols": ["Te", "Mo", "Te", "Te", "Mo", "Te", "Te", "W", "Te", "Te", "W", "Te"], "cell": [[7.1788, 0.0, 0.0], [-3.5894, 6.217023, 0.0], [0.0, 0.0, 17.58497]], "positions": [[0.0, 2.072341, 7.0], [0.0, 0.0, 8.792485], [0.0, 2.072341, 10.58497], [-1.7947, 5.180853, 7.0], [-1.7947, 3.108512, 8.792485], [-1.7947, 5.180853, 10.58497], [3.5894, 2.072341, 7.0], [3.5894, 0.0, 8.792485], [3.5894, 2.072341, 10.58497], [1.7947, 5.180853, 7.0], [1.7947, 3.108512, 8.792485], [1.7947, 5.180853, 10.58497]]}, "relaxed": {"symbols": ["Te", "Mo", "Te", "Te", "Mo", "Te", "Te", "W", "Te", "Te", "W", "Te"], "cell": [[7.086138, -5.8e-05, 0.0], [-3.543119, 6.136863, 0.0], [0.0, 0.0, 17.595592]], "positions": [[-0.000896, 2.045103, 7.0], [0.002971, 0.001715, 8.797796], [-0.000896, 2.045103, 10.595592], [-1.772456, 5.113535, 7.0], [-1.768588, 3.070147, 8.797796], [-1.772456, 5.113535, 10.595592], [3.544124, 2.046201, 7.002349], [-0.003405, 6.134897, 8.797796], [3.544124, 2.046201, 10.593243], [1.772564, 5.114632, 7.002349], [1.768154, 3.066465, 8.797796], [1.772564, 5.114632, 10.593243]]}}, "second": {"name": "WTeSe", "formula": "WTeSe", "structure_type": "trigonal prisms, like MoS₂", "edges_against_the_facing_vacuum_eV": {"r2SCAN": {"valence": -5.487, "conduction": -4.011}, "HSE06": {"valence": -5.675, "conduction": -3.876}, "HSE06_with_spin_orbit_shift": {"valence": -5.42, "conduction": -3.926}}, "edges_in_this_cell's_zone": ["K", "K"], "gap_eV": 1.493, "least_direct_gap_eV": 1.493, "vacuum_rise_from_far_to_facing_side_eV": 0.772, "before_relaxing": {"symbols": ["Se", "W", "Te"], "cell": [[3.3667, 0.0, 0.0], [-1.68335, 2.915648, 0.0], [0.0, 0.0, 17.626594]], "positions": [[-0.0, 1.943765, 7.0], [0.0, 0.0, 8.681272], [-0.0, 1.943765, 10.626594]]}, "relaxed": {"symbols": ["Se", "W", "Te"], "cell": [[3.420132, 0.0, 0.0], [-1.710066, 2.961921, 0.0], [0.0, 0.0, 17.471381]], "positions": [[-0.0, 1.974614, 7.0], [-0.0, 0.0, 8.614194], [-0.0, 1.974614, 10.471381]]}}, "alignment": "type II, with electrons in WTeSe and holes in Mo₀.₅W₀.₅Te₂, 1.06 eV apart", "barriers_from_first_into_second_eV": {"electron": -0.231, "hole": 0.438}, "stack": {"principal_strains": [[0.0024, 0.0024], [-0.0023, -0.0023]], "spacing_A": 3.691, "rigid_binding_meV_per_A2": 17.45, "rise_of_second_sheet_by_the_dipole_eV": 0.065, "before_relaxing": {"symbols": ["Te", "Mo", "Te", "Te", "Mo", "Te", "Te", "W", "Te", "Te", "W", "Te", "Te", "Mo", "Te", "Te", "Mo", "Te", "Te", "W", "Te", "Te", "W", "Te", "Te", "Mo", "Te", "Te", "Mo", "Te", "Te", "W", "Te", "Te", "W", "Te", "Se", "W", "Te", "Se", "W", "Te", "Se", "W", "Te", "Se", "W", "Te", "Se", "W", "Te", "Se", "W", "Te", "Se", "W", "Te", "Se", "W", "Te", "Se", "W", "Te", "Se", "W", "Te", "Se", "W", "Te", "Se", "W", "Te", "Se", "W", "Te"], "cell": [[12.302598, 0.0, 0.0], [-6.151213, 10.654312, 0.0], [0.0, 0.0, 24.495973]], "positions": [[2.049981, 7.103756, 7.0], [0.001777, 7.099897, 8.797796], [2.049981, 7.103756, 10.595592], [5.125645, 8.879475, 7.0], [3.077441, 8.875615, 8.797796], [5.125645, 8.879475, 10.595592], [2.051082, 3.550363, 7.002349], [6.149415, 7.106238, 8.797796], [2.051082, 3.550363, 10.593243], [5.126745, 5.326082, 7.002349], [3.073751, 5.33052, 8.797796], [5.126745, 5.326082, 10.593243], [2.049924, 0.000881, 7.0], [-6.149494, 10.651334, 8.797796], [2.049924, 0.000881, 10.595592], [5.125588, 1.776601, 7.0], [3.077384, 1.77274, 8.797796], [5.125588, 1.776601, 10.595592], [-4.100189, 7.101801, 7.002349], [6.149358, 0.003363, 8.797796], [-4.100189, 7.101801, 10.593243], [-1.024525, 8.87752, 7.002349], [-3.07752, 8.881957, 8.797796], [-1.024525, 8.87752, 10.593243], [8.201251, 3.552319, 7.0], [6.153047, 3.548459, 8.797796], [8.201251, 3.552319, 10.595592], [-1.025682, 5.328038, 7.0], [-3.073887, 5.324178, 8.797796], [-1.025682, 5.328038, 10.595592], [2.051139, 10.653238, 7.002349], [-0.001913, 3.5548, 8.797796], [2.051139, 10.653238, 10.593243], [-1.024583, 1.774645, 7.002349], [9.225021, 1.779082, 8.797796], [-1.024583, 1.774645, 10.593243], [8.827192, 1.26275, 14.024592], [10.246734, 2.628687, 15.638786], [8.827192, 1.26275, 17.495973], [6.461328, 3.721437, 14.024592], [7.88087, 5.087375, 15.638786], [6.461328, 3.721437, 17.495973], [5.514948, 0.443187, 14.024592], [6.934489, 1.809125, 15.638786], [5.514948, 0.443187, 17.495973], [4.095464, 6.180125, 14.024592], [5.515005, 7.546062, 15.638786], [4.095464, 6.180125, 17.495973], [3.149083, 2.901875, 14.024592], [4.568625, 4.267812, 15.638786], [3.149083, 2.901875, 17.495973], [-3.94851, 10.277937, 14.024592], [3.622245, 0.989562, 15.638786], [-3.94851, 10.277937, 17.495973], [1.729599, 8.638812, 14.024592], [3.149141, 10.00475, 15.638786], [1.729599, 8.638812, 17.495973], [0.783219, 5.360562, 14.024592], [2.202761, 6.7265, 15.638786], [0.783219, 5.360562, 17.495973], [-0.163161, 2.082312, 14.024592], [1.25638, 3.44825, 15.638786], [-0.163161, 2.082312, 17.495973], [5.041844, 9.458375, 14.024592], [0.31, 0.17, 15.638786], [5.041844, 9.458375, 17.495973], [-1.582646, 7.81925, 14.024592], [-0.163104, 9.185187, 15.638786], [-1.582646, 7.81925, 17.495973], [9.773573, 4.541, 14.024592], [-1.109484, 5.906937, 15.638786], [9.773573, 4.541, 17.495973], [7.407708, 6.999687, 14.024592], [-3.475349, 8.365625, 15.638786], [7.407708, 6.999687, 17.495973]]}, "relaxed": {"symbols": ["Te", "Mo", "Te", "Te", "Mo", "Te", "Te", "W", "Te", "Te", "W", "Te", "Te", "Mo", "Te", "Te", "Mo", "Te", "Te", "W", "Te", "Te", "W", "Te", "Te", "Mo", "Te", "Te", "Mo", "Te", "Te", "W", "Te", "Te", "W", "Te", "Se", "W", "Te", "Se", "W", "Te", "Se", "W", "Te", "Se", "W", "Te", "Se", "W", "Te", "Se", "W", "Te", "Se", "W", "Te", "Se", "W", "Te", "Se", "W", "Te", "Se", "W", "Te", "Se", "W", "Te", "Se", "W", "Te", "Se", "W", "Te"], "cell": [[12.302598, 0.0, 0.0], [-6.151213, 10.654312, 0.0], [0.0, 0.0, 24.76014]], "positions": [[2.049758, 7.10403, 7.000565], [0.002381, 7.099306, 8.796076], [2.050512, 7.102063, 10.594912], [5.125404, 8.879363, 7.000075], [3.076907, 8.874092, 8.794906], [5.125944, 8.875189, 10.586516], [2.050944, 3.550049, 7.0033], [6.150015, 7.105477, 8.795096], [2.048144, 3.551291, 10.590337], [5.127044, 5.326053, 7.003264], [3.073875, 5.330493, 8.796673], [5.129592, 5.323493, 10.590585], [2.050008, 0.001064, 7.0], [6.152491, 10.650789, 8.793524], [2.048996, 0.004273, 10.584919], [5.125273, 1.776913, 7.000444], [3.077704, 1.77372, 8.794313], [5.125369, 1.77993, 10.593599], [8.202442, 7.101929, 7.002999], [6.149247, 0.004198, 8.795845], [8.206761, 7.101878, 10.585867], [-1.024658, 8.877094, 7.003259], [-3.076746, 8.882948, 8.795016], [-1.022424, 8.880957, 10.589664], [8.201114, 3.552277, 7.000483], [6.153887, 3.547886, 8.794622], [8.201094, 3.551346, 10.594946], [-1.025422, 5.328203, 7.000556], [-3.072742, 5.323042, 8.794915], [-1.025939, 5.328989, 10.594846], [2.05144, 10.652936, 7.003312], [-0.003009, 3.555601, 8.796292], [2.05008, 10.651816, 10.59095], [11.278028, 1.774608, 7.003103], [9.22347, 1.778949, 8.795339], [11.273027, 1.773421, 10.58707], [8.828851, 1.265273, 14.279211], [10.24793, 2.629063, 15.898081], [8.827283, 1.262803, 17.758761], [6.460115, 3.721593, 14.277784], [7.880195, 5.086044, 15.898513], [6.4611, 3.721446, 17.758947], [5.516333, 0.440006, 14.279311], [6.934475, 1.809648, 15.897279], [5.514834, 0.443568, 17.758712], [4.092567, 6.182254, 14.279746], [5.51362, 7.546789, 15.900215], [4.095534, 6.180221, 17.758878], [3.151113, 2.900637, 14.280524], [4.568684, 4.267872, 15.898118], [3.149263, 2.901891, 17.759062], [-3.947266, 10.275177, 14.28962], [3.623608, 0.989481, 15.899393], [-3.948286, 10.277954, 17.76014], [1.728661, 8.639955, 14.278136], [3.148543, 10.00549, 15.899242], [1.72944, 8.639069, 17.7587], [0.784074, 5.360728, 14.277239], [2.202162, 6.72707, 15.898401], [0.783239, 5.360639, 17.758646], [-0.158534, 2.084673, 14.284144], [1.257968, 3.449026, 15.898965], [-0.163231, 2.082224, 17.759381], [5.041206, 9.462224, 14.287409], [0.310833, 0.170731, 15.900851], [5.04206, 9.458609, 17.759749], [-1.584111, 7.815358, 14.281165], [-0.163956, 9.184625, 15.89815], [-1.583076, 7.819256, 17.758898], [-2.52899, 4.541431, 14.278737], [-1.109383, 5.906066, 15.898688], [-2.529098, 4.540967, 17.758809], [7.403025, 6.999244, 14.285224], [-3.475945, 8.36375, 15.900293], [7.407672, 6.999596, 17.759452]]}}, "notes_on_the_results": {"warnings": ["One barrier is too near zero for this method to settle the type of alignment."]}, "run_times": ["r²SCAN+rVV10 relaxation of a free sheet in VASP, on 5×5 k-points (12 atoms): 1,898 s on 16 vCPUs (Intel Xeon).", "r²SCAN and HSE06 bands of a free sheet in VASP, on 6×6 k-points (12 atoms): 557 s on 60 vCPUs (Intel Xeon).", "r²SCAN bands of a free sheet with spin–orbit coupling in VASP, on 6×6 k-points (12 atoms): 683 s on 60 vCPUs (Intel Xeon).", "r²SCAN+rVV10 relaxation of a free sheet in VASP, on 9×9 k-points (3 atoms): 325 s on 16 vCPUs (Intel Xeon).", "r²SCAN and HSE06 bands of a free sheet in VASP, on 18×18 k-points (3 atoms): 241 s on 16 vCPUs (Intel Xeon).", "r²SCAN bands of a free sheet with spin–orbit coupling in VASP, on 36×36 k-points (3 atoms): 333 s on 16 vCPUs (AMD EPYC).", "r²SCAN+rVV10 search for the stack's spacing in VASP, on 2×2 k-points (75 atoms): 1,486 s on 60 vCPUs (Intel Xeon).", "r²SCAN+rVV10 relaxation of the stack in VASP, on 2×2 k-points (75 atoms): 961 s on 60 vCPUs (Intel Xeon).", "r²SCAN+rVV10 energy and dipole of the stack in VASP, on 2×2 k-points (75 atoms): 542 s on 60 vCPUs (Intel Xeon).", "r²SCAN+rVV10 energy and dipole of the stack's lower sheet in VASP, on 2×2 k-points (36 atoms): 496 s on 60 vCPUs (Intel Xeon).", "r²SCAN+rVV10 energy and dipole of the stack's upper sheet in VASP, on 2×2 k-points (39 atoms): 448 s on 60 vCPUs (AMD EPYC)."]}